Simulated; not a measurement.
{"formula": "CaRuB", "space_group": "P-6m2", "property": "Mössbauer parameters", "of": {"nucleus": "99Ru"}, "method": {"name": "r²SCAN", "program": "dft", "known_error": "In our tests its isomer shifts missed 11 measured ones by 0.06 mm/s on average, of a range of 1.9."}, "notes": ["The parameters are for atoms at rest. Velocities are for the γ ray of 89.4 keV. The coupling is eQVzz, for the excited level's tabulated quadrupole moment Q of +231 mb (Stone, IAEA, INDC(NDS)-0833, 2021).", "The isomer shift is against Ru metal, from the density at the nucleus by a straight line that is fitted to the measured shifts of 11 sites. Four of those are complex ions, which we calculated in salts of our own choice. We haven't compared this nucleus's calculated couplings with measured ones."], "caution": "Some of these results are doubtful; see the notes after them.", "values": {"sites": {"Ru": {"isomer_shift_mm_per_s": 0.1, "quadrupole_coupling_mm_per_s": 0.48, "Vzz_1e21_V_per_m2": 6.22, "asymmetry": 0, "Vzz_axis": "along c"}}}, "structure": {"cell": {"a": 3.576, "c": 4.448}, "sites": [["Ca", "1a", 0, 0, 0], ["Ru", "1d", "1/3", "2/3", 0.5], ["B", "1f", "2/3", "1/3", 0.5]], "relaxed_in": "r²SCAN", "starting_structure": "a calculated one from the Alexandria database"}, "ground_state": {"method": "r²SCAN", "program": "dft", "energy_above_hull_meV_per_atom": 82, "magnetic_order": "none"}, "notes_on_the_results": {"notes": ["At Ru, a coarser mesh of k-points changes the quadrupole coupling by 0.03 mm/s.", "By Löwdin's projections, Ru's d orbitals hold 7.45 electrons, and dxy + dx²−y² − (dxz + dyz)/2 − dz² is −0.48, with z along the axis of Vzz. These counts move charge from anions to cations, so they compare only between sites with like neighbours, and to about 0.03 electron. A positive imbalance makes Vzz more positive, but uneven p orbitals, which aren't counted, often outweigh it.", "The remaining notes are on the crystal's structure and ground state.", "The crystal lies 82 meV per atom above another structure of this formula, one from Alexandria in space group P4/nmm."]}, "run_times": {"this_property": ["r²SCAN single point with electric field gradients (3 atoms, 24,025 k-points): 15 s on 16 vCPUs (Intel Xeon).", "r²SCAN single point with electric field gradients (3 atoms, 9,522 k-points): 44 s on 4 vCPUs (Intel Xeon).", "r²SCAN single point (3 atoms, 5,415 k-points): 29 s on 4 vCPUs (Intel Xeon).", "Together these used 8.9 vCPU-minutes."]}}